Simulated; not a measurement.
{"material": "amorphous Al₇₅Mg₂₅ oxynitride with 10% N", "family": "silicate glasses and oxynitrides", "design": {"base": "Al", "second": "Mg", "second_percent": 25, "third": null, "third_percent": 0, "fourth": null, "fourth_percent": 0, "nitrogen": 10}, "nominal_atomic_percent": {"Al": 32.47, "Mg": 10.82, "N": 5.67, "O": 51.03}, "method": "One cell of this glass, which learned potentials quenched from the melt and DFT then relaxed. One cell's values scatter about the glass's. Springs kept the hot anions from pairing. So fast a quench leaves more disorder than a real glass has, and the composition may really crystallise or unmix. VASP then calculated the cells in r²SCAN+rVV10 at one k-point, without spin. A cell counts as relaxed if no force is over 0.15 eV/Å. A learned potential proposes how the ions follow a strain or a field, and directions in which it slides are pinned. That can leave one cell's modulus a fifth too high. The moduli are Voigt's averages, an upper bound. Neighbours are counted within 1.32 times the cation's usual distance to its three nearest anions, and their means are over the cations. The mean bond length averages each kind of bond's median. The formation energy is from the elements' crystals and molecules, whose runs had their own cutoff and k-meshes, with no correction. The electrons' responses are plain r²SCAN's. The spectrum is of independent electrons on a finer mesh, with the empty bands raised by HSE06's shift. Tauc's line is fitted where α is 30,000 to 200,000 per cm, and no gap is given where it ends well below the cells' lowest transitions. The index is at 633 nm, from ε∞ in a finite field, with that spectrum's dispersion.", "check_against_measurements": {"summary": "Against measurements on dense films and bulk glasses of oxides and oxynitrides, this method's mean error, and its root-mean-square error in a change, were: density 1% low and 5% (45 cases); Young's modulus 18% low and 21% (29 cases); index 1% high and 3% (34 cases); dielectric constant κ 3% low and 37% (76 cases); Tauc gap 13% low and 23% (31 cases, and 1 with no value). Over amorphous materials of all sorts, they were 1% high and 2% for 50 bond lengths, and 1% high and 13% for 53 coordination numbers. No formation energy or thermal conductivity was compared.", "properties": {"density": {"bar": "met", "least_change_taken_as_resolved": "12%"}, "Young's modulus": {"bar": "missed, with an error in a change of 21% (23% among films), against a bar of 11% and 64% for predicting no change", "least_change_taken_as_resolved": "26%"}, "refractive index": {"bar": "missed, with an error in a change of 4.1% among films, against a bar of 3.5% and 19% for predicting no change", "least_change_taken_as_resolved": "7%"}, "dielectric constant κ": {"bar": "missed, with an error in a change of 37% (45% among films), against a bar of 15% and 90% for predicting no change", "least_change_taken_as_resolved": "45%"}, "Tauc gap": {"bar": "missed, with an error in a change of 23%, against a bar of 9% and 39% for predicting no change", "least_change_taken_as_resolved": "26%"}, "mean bond length": {"bar": "missed, with an error in a change of 2.7% among films, against a bar of 2% and 22% for predicting no change", "least_change_taken_as_resolved": "4%"}, "mean coordination number": {"bar": "missed, with an error in a change of 13% (15% among films), against a bar of 10% and 69% for predicting no change", "least_change_taken_as_resolved": "17%"}}}, "atoms_in_the_cell": {"Al": 31, "Mg": 10, "N": 5, "O": 49}, "density_g_per_cm3": 3.062, "youngs_modulus_gpa": 165.348, "mean_coordination": 4.756, "mean_bond_length_angstrom": 1.882, "formation_energy_ev_per_atom": -2.955, "static_dielectric_constant": 9.418, "refractive_index": 1.702, "tauc_gap_ev": 4.719, "bulk_modulus_gpa": 119.795, "shear_modulus_gpa": 65.1, "electronic_dielectric_constant": 2.846, "hse06_gap_between_levels_at_gamma_ev": 4.61, "failures": [], "structure_from_the_learned_potential": {"cubic_cell_side_angstrom": 10.163, "positions_angstrom": {"Al": [[1.565, 5.971, 7.598], [10.007, 5.281, 4.463], [9.151, 6.473, 9.462], [9.784, 1.719, 5.29], [4.638, 4.707, 0.962], [3.584, 9.265, 4.231], [6.376, 8.066, 3.446], [1.598, 3.76, 5.98], [9.951, 4.272, 10.141], [8.223, 1.882, 10.053], [1.368, 10.035, 2.695], [0.929, 1.327, 8.162], [3.559, 3.145, 8.372], [7.577, 8.457, 0.559], [2.961, 4.964, 3.704], [8.896, 8.292, 3.131], [6.748, 3.142, 2.755], [7.772, 5.571, 1.973], [6.639, 2.288, 7.335], [7.741, 9.796, 5.785], [2.582, 8.566, 7.271], [4.337, 1.375, 1.938], [6.876, 7.612, 8.043], [7.943, 3.658, 5.02], [1.998, 2.322, 0.759], [5.788, 5.193, 8.632], [4.234, 7.523, 9.275], [4.82, 6.842, 5.774], [6.135, 0.237, 9.908], [8.041, 6.937, 5.524], [4.633, 0.459, 6.832]], "Mg": [[9.724, 2.893, 2.798], [9.908, 9.842, 0.355], [7.604, 0.733, 2.723], [4.774, 3.829, 5.664], [9.835, 8.959, 7.432], [8.593, 4.434, 7.651], [2.476, 1.594, 4.529], [1.412, 7.28, 4.851], [2.924, 9.989, 9.778], [3.315, 7.473, 2.096]], "N": [[0.222, 5.407, 8.702], [7.495, 7.398, 2.079], [7.613, 9.299, 4.018], [7.675, 0.076, 0.764], [7.974, 8.217, 6.805]], "O": [[1.563, 0.596, 1.012], [3.563, 8.083, 5.703], [9.356, 0.251, 6.168], [4.67, 3.914, 9.474], [8.621, 3.464, 9.355], [4.025, 5.543, 5.017], [3.552, 0.36, 5.5], [9.703, 1.127, 9.223], [6.217, 8.565, 9.424], [4.722, 8.405, 3.198], [4.572, 0.613, 0.375], [0.68, 3.353, 1.165], [6.291, 3.67, 4.429], [1.502, 9.808, 8.215], [10.049, 9.142, 2.176], [5.834, 1.66, 2.69], [6.189, 4.093, 7.294], [1.031, 5.449, 5.96], [8.575, 4.67, 3.318], [9.103, 5.601, 0.835], [8.124, 2.519, 1.634], [1.061, 7.807, 6.704], [9.456, 7.119, 4.364], [6.37, 0.599, 6.47], [5.385, 6.749, 7.509], [3.497, 2.896, 1.506], [6.763, 1.583, 8.955], [9.044, 8.195, 9.638], [3.303, 8.263, 0.378], [1.37, 5.688, 3.543], [6.296, 4.544, 1.72], [4.071, 9.428, 8.031], [0.716, 1.139, 3.817], [8.363, 2.06, 4.118], [1.078, 2.103, 6.564], [2.872, 3.427, 4.693], [8.228, 2.745, 6.563], [3.212, 0.538, 3.019], [2.274, 2.153, 9.141], [0.13, 3.492, 4.765], [5.088, 6.165, 10.032], [2.091, 8.553, 3.496], [7.513, 6.068, 8.741], [3.679, 5.525, 2.193], [4.551, 2.182, 7.244], [6.367, 6.95, 4.861], [2.665, 4.294, 7.391], [8.491, 5.247, 5.807], [2.887, 7.026, 8.201]]}}, "structure_relaxed_by_dft": {"cubic_cell_side_angstrom": 10.159, "positions_angstrom": {"Al": [[1.568, 5.967, 7.597], [10.004, 5.285, 4.462], [9.154, 6.466, 9.458], [9.757, 1.739, 5.298], [4.652, 4.714, 0.961], [3.578, 9.258, 4.232], [6.37, 8.06, 3.44], [1.597, 3.767, 5.977], [9.936, 4.258, 10.126], [8.219, 1.867, 10.045], [1.368, 10.039, 2.697], [0.934, 1.329, 8.162], [3.558, 3.146, 8.369], [7.578, 8.452, 0.559], [2.967, 4.955, 3.688], [8.893, 8.287, 3.132], [6.769, 3.125, 2.757], [7.767, 5.567, 1.974], [6.647, 2.285, 7.326], [7.735, 9.796, 5.783], [2.589, 8.565, 7.259], [4.337, 1.376, 1.95], [6.867, 7.613, 8.046], [7.937, 3.674, 5.014], [2.002, 2.321, 0.764], [5.787, 5.193, 8.627], [4.228, 7.522, 9.276], [4.823, 6.829, 5.772], [6.131, 0.235, 9.909], [8.039, 6.944, 5.527], [4.627, 0.461, 6.832]], "Mg": [[9.728, 2.892, 2.795], [9.904, 9.838, 0.361], [7.608, 0.723, 2.721], [4.773, 3.821, 5.655], [9.836, 8.964, 7.422], [8.581, 4.43, 7.646], [2.458, 1.589, 4.544], [1.408, 7.272, 4.851], [2.929, 9.981, 9.777], [3.29, 7.467, 2.096]], "N": [[0.227, 5.397, 8.7], [7.496, 7.398, 2.08], [7.611, 9.289, 4.021], [7.679, 0.077, 0.754], [7.965, 8.229, 6.809]], "O": [[1.566, 0.594, 1.013], [3.572, 8.071, 5.698], [9.348, 0.259, 6.164], [4.665, 3.919, 9.469], [8.607, 3.45, 9.335], [4.03, 5.535, 5.001], [3.517, 0.342, 5.52], [9.704, 1.116, 9.217], [6.211, 8.56, 9.43], [4.716, 8.41, 3.187], [4.569, 0.61, 0.388], [0.675, 3.344, 1.155], [6.284, 3.665, 4.426], [1.518, 9.812, 8.204], [10.047, 9.142, 2.182], [5.842, 1.65, 2.69], [6.205, 4.084, 7.301], [1.028, 5.455, 5.957], [8.57, 4.675, 3.325], [9.084, 5.579, 0.827], [8.137, 2.512, 1.622], [1.064, 7.817, 6.694], [9.454, 7.119, 4.368], [6.362, 0.612, 6.446], [5.385, 6.739, 7.502], [3.495, 2.893, 1.521], [6.757, 1.57, 8.941], [9.052, 8.186, 9.644], [3.288, 8.255, 0.38], [1.374, 5.687, 3.535], [6.303, 4.529, 1.722], [4.083, 9.415, 8.033], [0.701, 1.148, 3.811], [8.346, 2.073, 4.103], [1.073, 2.112, 6.566], [2.865, 3.423, 4.686], [8.239, 2.741, 6.548], [3.206, 0.54, 3.03], [2.273, 2.157, 9.142], [0.119, 3.497, 4.773], [5.097, 6.169, 10.028], [2.08, 8.556, 3.506], [7.515, 6.071, 8.735], [3.681, 5.525, 2.182], [4.541, 2.187, 7.234], [6.365, 6.954, 4.861], [2.667, 4.294, 7.386], [8.485, 5.256, 5.809], [2.886, 7.026, 8.195]]}}, "run_times": ["melt and quench on the learned potential PET-MAD-S 1.6 (with VASP's single points, to correct its pressure), 6 runs (95 to 99 atoms): 6,005 to 6,644 s each on 4 vCPUs (AMD EPYC).", "r²SCAN+rVV10 relaxation in VASP, 6 runs (95 to 99 atoms): 159 to 301 s each on 16 vCPUs (AMD EPYC, Intel Xeon).", "r²SCAN response to a field in VASP, 4 runs (95 to 99 atoms): 329 to 717 s each on 16 vCPUs (AMD EPYC, Intel Xeon).", "r²SCAN+rVV10 force constants in VASP, 4 runs (95 to 99 atoms): 362 to 778 s each on 16 vCPUs (AMD EPYC).", "r²SCAN+rVV10 elastic constants in VASP, 6 runs (95 to 99 atoms): 520 to 1,151 s each on 16 vCPUs (AMD EPYC, Intel Xeon).", "HSE06 levels in VASP, 4 runs (95 to 99 atoms): 70 to 164 s each on 16 vCPUs (AMD EPYC, Intel Xeon).", "r²SCAN optical spectrum in VASP, 4 runs (95 to 99 atoms): 358 to 478 s each on 16 vCPUs (AMD EPYC, Intel Xeon)."]}